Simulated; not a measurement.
{"formula": "RaMgAs2", "space_group": "Fmm2", "property": "band gap", "method": {"name": "HSE06, without phonons or spin–orbit coupling, but for the values that name the coupling", "program": "dft", "known_error": "In our tests HSE06 closed several narrow gaps, of up to 0.3 eV, and an optical one of 0.75 eV. A zero can also be false where the real crystal has a lower symmetry."}, "notes": ["The change that spin–orbit coupling makes to the gap is from HSE06 made self-consistent with it.", "A gap that the coupling opens usually lies between inverted bands.", "The remaining notes are on the crystal's structure and ground state.", "Nearly all the compounds of Ra from which the hull is built are copies of like elements' compounds, so a missing competing phase is likelier than usual."], "caution": "The crystal's structure or ground state is in some doubt; see the notes after the results.", "values": {"band_gap_eV": 0.0, "band_gap_with_spin_orbit_eV": 0.06}, "structure": {"cell": {"a": 6.229, "b": 24.166, "c": 6.047}, "sites": [["Ra", "8c", 0, 0.1098, 0], ["Mg", "8b", 0.25, 0.25, 0.2483], ["As", "8c", 0, 0.1858, 0.4983], ["As", "8d", 0.1982, 0, 0.2961]], "relaxed_in": "r²SCAN+rVV10", "starting_structure": "a guess, made by putting other elements into another crystal's structure, with its cell estimated from like compounds, by learned potentials and a fit to DFT's volumes"}, "ground_state": {"method": "r²SCAN+rVV10", "program": "dft", "energy_above_hull_meV_per_atom": 40, "band_gap_eV": 0.0, "band_gap_with_spin_orbit_eV": 0.0, "magnetic_order": "none"}, "notes_on_the_results": {"notes": ["The bands touch, cross or nearly do, so any gap is under 0.05 eV.", "The band edges aren't followed once the gap has closed, so how far the bands overlap or have crossed is unknown.", "The remaining notes are on the crystal's structure and ground state.", "The ground state's bands, in r²SCAN+rVV10, touch or overlap only slightly, and that functional can close a real gap."]}, "run_times": {"this_property": ["HSE06 single point with band energies (8 atoms, 72 k-points, bands at 2 k-points): 29 s on 32 vCPUs (Intel Xeon).", "HSE06+SOC single point with band energies, 12 runs (8 atoms, 72 k-points): from 1.9 h (bands at 7 k-points) to 4.1 h (bands at 10 k-points) on 32 vCPUs (Intel Xeon), summing to 32 h.", "Together these used 1021 vCPU-hours."]}}